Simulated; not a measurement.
{"formula": "Sc2Cd2C", "space_group": "R-3m", "property": "optical response and colour of a metal", "method": {"name": "r²SCAN", "program": "dft", "known_error": "In our tests on 21 metals, its reflectance near 633 nm missed the measured one by 4 percentage points in the median, but by 19 to 28 in copper, TiN and AuAl₂, and in an earlier test by 38 in VN."}, "notes": ["The spectrum is that of independent particles, without local fields or spin–orbit coupling. The free electrons' damping isn't calculated, but taken as 0.1 eV. The transitions between bands are smeared by 0.1 eV, and their lifetimes, which would smooth peaks and dips, are left out.", "A reflectance is a flat surface's at normal incidence, and the colour is that of its mirror reflection in daylight. They and ε are means over polarisations. The film is free-standing and has that mean ε, and the sunlight is AM1.5G. The sphere is far smaller than the wavelength, and a value for a range is a mean over photon energy.", "The lowest plasmon is taken as the first energy at which ε₁ rises through zero with an ε₂ under 2, or under 5 if that zero is sharp. The strongest peak of energy loss can lie far higher. Over 8 eV ε₁ often grazes zero, so the plasmon can be many eV wide, and another zero could have counted. Its energy hasn't been tested against measurement."], "structure": {"cell": {"a": 3.301, "c": 30.186}, "sites": [["Sc", "6c", 0, 0, 0.374], ["Cd", "6c", 0, 0, 0.1262], ["C", "3a", 0, 0, 0]], "relaxed_in": "r²SCAN", "starting_structure": "a calculated one from the Alexandria database"}, "values": {"unscreened_plasma_energy_of_free_electrons_eV": 4.16, "least_unscreened_plasma_energy_over_polarisations_eV": 3.4, "polarisation_of_plasmon_and_onset": "across c", "lowest_plasmon_eV": 10.22, "interband_onset_eV": null, "reflectance_percent": {"450 nm": 62, "550 nm": 62, "633 nm": 62, "650 nm": 62}, "permittivity_at_633_nm": {"ε1": -5.7, "ε2": 20}, "interband_ε2": {"0.5 eV": 48, "0.75 eV": 42, "1 eV": 26, "1.25 eV": 26, "1.5 eV": 31, "2 eV": 20, "3 eV": 8.3, "5 eV": 5.4}, "plasmonic_quality_−ε1/ε2_at_633_nm": 0.28, "colour_CIELAB": {"L*": 83, "a*": 0, "b*": 0, "C*": 0}, "sunlight_absorbed_by_an_opaque_piece_percent": 37, "daylight_through_a_10_nm_film_percent": 23, "width_of_hyperbolic_range_eV": 0.0, "absorption_of_a_small_sphere_in_water_um2_per_um3": {"400 to 700 nm": 18, "700 to 1350 nm": 4.5}, "mean_interband_ε2_from_800_to_2500_nm": 33}, "ground_state": {"method": "r²SCAN", "program": "dft", "energy_above_hull_meV_per_atom": 5, "magnetic_order": "none"}, "notes_on_the_results": {"notes": ["The free electrons' plasma energy is 4.16 eV (4.5 across c and 3.4 along c). The plasmon is given for light polarised across c, where the crystal conducts best. With the transitions between bands, the lowest plasmon lies at 10.22 eV, where that polarisation's ε₁ rises through zero and ε₂, with the free electrons' part, is 1.3.", "For light polarised across c, the ε₂ of the transitions between bands is already over 1 at 0.3 eV, the lowest energy that is looked at, so no onset is given. A clear window, in which it stays under 1 just above the plasmon, is looked for only where the plasmon lies under 5 eV.", "At 633 nm, by axis, ε is −10 + 18i across c and 3.9 + 24i along c. Depending on the polarisation, it reflects 65% across c and 54% along c, a contrast of 11 points.", "The absorption of a small sphere of it in water has no strong, clear peak between 0.5 and 5 eV, but rises to 95 μm² per μm³ by 5 eV. The sphere's plasmon needs ε₁ near −3.5 and a small ε₂.", "From 0.96 eV to 2.18 eV, ε₁ is negative for one polarisation and positive for another, and that is the widest of several such stretches. But to count as hyperbolic it has to be larger in size than ε₂ in both, and no such range is 0.05 eV wide. Within that stretch it comes nearest at 1.55 eV, where ε is −14 + 32i across c and 11 + 26i along c."]}, "run_times": {"this_property": ["r²SCAN single point with independent-particle optics (5 atoms, 784 k-points, 73 bands, k·p interpolation between the k-points): 19 s on 4 vCPUs (AMD EPYC)."]}}